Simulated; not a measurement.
{"material": "amorphous Al₀.₆Ti₀.₄O₁.₇ on Si", "family": "amorphous insulators on silicon, germanium and other cubic channels", "design": {"channel": "Si", "host": "Al", "guest": "Ti", "share": 0.4, "nitrogen": 0}, "what": "one cell of amorphous Al₀.₆Ti₀.₄O₁.₇", "formula": "Al26Ti17O73", "method": "Quenched from the melt with the learned potential PET-MAD, which also gave the vibrations, and relaxed with its cell in r²SCAN (our DFT code). The gap with vibrations is from one snapshot, so its difference from the gap at rest is noisy. A gap is at Γ. It passes over one filled level for every 20 anions, and up to as many empty ones that are spread over fewer than ten atoms. The optical permittivity is from r²SCAN in VASP.", "check_against_measurements": {"summary": "This method failed its check, against internal photoemission from one group on 12 channels and photoemission from seven groups on silicon. Between channels, a change in the insulator's conduction edge over the channel's valence edge was 0.68 eV off (root mean square), where 0.5 was allowed and predicting no change gives 0.70. A change of insulator was 0.69 eV off for electrons, against 0.64, and 0.87 for holes, against 0.92. Without silica, both were about twice as far off as predicting no change. Against internal photoemission, the conduction edges of insulators other than silica lay 0.5 eV too low on silicon, on average, and 0.5 eV too high on germanium. Barriers for holes were 0.7 eV too high on average, and Al₂O₃'s and HfO₂'s on silicon 0.9 to 2.3 eV too high. Nine of the alloy channels weren't compared, SiGe among them. The channel's gap, which the barrier for electrons subtracts, is unchecked, as are the density, the permittivity and the bonds.", "properties": {}}, "caveats": ["By our own rule, a cell is partly crystallised if its cations' strongest Bragg peak is over half a perfect crystal's. Glassy ones have 0.15 to 0.4 of it, and some lie between.", "The hybrid's gaps of these glasses can miss those of real films by about 2 eV either way. Silica's is 9.9 eV against a measured 8.9 (Afanas'ev and Stesmans, 2000)."], "quench_ps": 13.8, "partly_crystallised": false, "density_g_cm3": 3.105, "optical_permittivity_zz": 3.465, "gap_ev": {"r2scan": 3.792, "hse06": 5.082, "dielectric_dependent_pbe0": 6.249, "dielectric_dependent_pbe0_with_vibrations": 5.846}, "cations": {"Al": {"anions_around": 4.538, "median_bond_angstrom": 1.807}, "Ti": {"anions_around": 5.353, "median_bond_angstrom": 1.953}}, "largest_force_left_ev_angstrom": 0.048, "structure_from_learned_potential": {"lattice_angstrom": [[11.337, 0.0, 0.0], [0.0, 11.337, 0.0], [0.0, 0.0, 11.337]], "sites_fractional": [["O", 0.4053, 0.4881, 0.4822], ["O", 0.7359, 0.7007, 0.8016], ["O", 0.2439, 0.0727, 0.2264], ["O", 0.7912, 0.7511, 0.5004], ["Al", 0.7511, 0.027, 0.5837], ["Al", 0.1564, 0.3932, 0.2955], ["Al", 0.2013, 0.7437, 0.6742], ["Al", 0.6715, 0.5798, 0.8916], ["O", 0.5998, 0.0996, 0.5703], ["O", 0.4225, 0.0373, 0.8393], ["O", 0.8906, 0.8419, 0.0593], ["Al", 0.6873, 0.0898, 0.0633], ["O", 0.5398, 0.6676, 0.5991], ["O", 0.0727, 0.4544, 0.8322], ["Al", 0.2669, 0.8539, 0.925], ["Ti", 0.2047, 0.4571, 0.6986], ["Al", 0.1221, 0.5973, 0.9064], ["O", 0.3992, 0.6843, 0.3781], ["O", 0.2226, 0.2893, 0.7118], ["Al", 0.7864, 0.0093, 0.8619], ["O", 0.7194, 0.9802, 0.4254], ["Al", 0.1471, 0.059, 0.0974], ["O", 0.8713, 0.8615, 0.3181], ["Al", 0.0876, 0.5925, 0.1933], ["O", 0.6634, 0.7528, 0.2467], ["O", 0.0257, 0.4486, 0.2298], ["Al", 0.4386, 0.7624, 0.5159], ["O", 0.8545, 0.2765, 0.2823], ["O", 0.7597, 0.5726, 0.3451], ["O", 0.1979, 0.5439, 0.317], ["O", 0.1849, 0.6185, 0.7597], ["O", 0.0371, 0.9883, 0.1851], ["O", 0.0188, 0.2274, 0.5905], ["Al", 0.8937, 0.2124, 0.6851], ["O", 0.1781, 0.0852, 0.4883], ["O", 0.6833, 0.8879, 0.6484], ["O", 0.4603, 0.6474, 0.1416], ["O", 0.5973, 0.4433, 0.9754], ["O", 0.1007, 0.2722, 0.3705], ["Al", 0.7224, 0.4379, 0.6712], ["Ti", 0.4905, 0.747, 0.2633], ["Ti", 0.9752, 0.8157, 0.473], ["O", 0.1323, 0.5202, 0.0494], ["Ti", 0.9539, 0.2651, 0.4385], ["O", 0.833, 0.0948, 0.983], ["O", 0.9563, 0.0934, 0.3777], ["O", 0.7357, 0.6595, 0.0194], ["O", 0.881, 0.889, 0.8314], ["Ti", 0.7712, 0.6267, 0.1848], ["O", 0.6078, 0.4948, 0.7589], ["Ti", 0.2259, 0.3771, 0.0345], ["Al", 0.5371, 0.9855, 0.4821], ["Ti", 0.3995, 0.6608, 0.9964], ["O", 0.7728, 0.5685, 0.6079], ["O", 0.0834, 0.1921, 0.0569], ["O", 0.5571, 0.8327, 0.4236], ["O", 0.9254, 0.6512, 0.1903], ["O", 0.0899, 0.8864, 0.3907], ["Ti", 0.8571, 0.5698, 0.4648], ["Al", 0.2803, 0.583, 0.4466], ["O", 0.9868, 0.6742, 0.9079], ["Ti", 0.4779, 0.4408, 0.8686], ["O", 0.4622, 0.0544, 0.3644], ["Al", 0.7111, 0.2292, 0.2441], ["O", 0.8454, 0.3595, 0.7045], ["O", 0.7979, 0.4686, 0.8944], ["O", 0.4094, 0.8751, 0.2179], ["O", 0.2908, 0.708, 0.5549], ["Ti", 0.9817, 0.9334, 0.7039], ["O", 0.3484, 0.4823, 0.9693], ["O", 0.6779, 0.2477, 0.0888], ["O", 0.2695, 0.8551, 0.7643], ["Al", 0.6482, 0.2353, 0.5037], ["Al", 0.7353, 0.3817, 0.019], ["O", 0.6182, 0.2497, 0.3573], ["O", 0.1999, 0.9703, 0.9883], ["Al", 0.9275, 0.3955, 0.8393], ["O", 0.0763, 0.0505, 0.7229], ["O", 0.1851, 0.4927, 0.5524], ["O", 0.3777, 0.4788, 0.7173], ["O", 0.8937, 0.329, 0.0339], ["Al", 0.8349, 0.0175, 0.3208], ["Al", 0.7152, 0.8226, 0.3818], ["Ti", 0.6945, 0.7314, 0.6453], ["Al", 0.1579, 0.1568, 0.63], ["Al", 0.3641, 0.9678, 0.708], ["Al", 0.4974, 0.9728, 0.959], ["O", 0.4331, 0.9092, 0.5831], ["O", 0.9016, 0.9494, 0.566], ["O", 0.8014, 0.1928, 0.5368], ["Ti", 0.3431, 0.2001, 0.8087], ["Al", 0.9004, 0.382, 0.1816], ["O", 0.2391, 0.7042, 0.9584], ["O", 0.5105, 0.6285, 0.8929], ["Ti", 0.8568, 0.7499, 0.9328], ["O", 0.4192, 0.8382, 0.9696], ["O", 0.9581, 0.2384, 0.8334], ["O", 0.2548, 0.3494, 0.1813], ["O", 0.0611, 0.8056, 0.6335], ["O", 0.9127, 0.4171, 0.4672], ["Al", 0.9522, 0.1948, 0.9808], ["Ti", 0.4947, 0.4978, 0.6041], ["O", 0.2998, 0.1007, 0.6761], ["O", 0.1196, 0.7449, 0.1761], ["O", 0.2802, 0.2494, 0.9453], ["Ti", 0.116, 0.0484, 0.3555], ["O", 0.7689, 0.4644, 0.1501], ["O", 0.6517, 0.9878, 0.9373], ["Ti", 0.9907, 0.8328, 0.1859], ["Ti", 0.4066, 0.0325, 0.2243], ["O", 0.9935, 0.6625, 0.4422], ["O", 0.7434, 0.0726, 0.2098], ["O", 0.8103, 0.0818, 0.7276], ["O", 0.615, 0.3719, 0.5761], ["O", 0.4747, 0.2879, 0.8141], ["O", 0.5138, 0.0576, 0.0928]]}, "structure_after_r2scan": {"lattice_angstrom": [[10.987, -0.125, 0.041], [-0.125, 11.39, -0.055], [0.041, -0.055, 11.466]], "sites_fractional": [["O", 0.4032, 0.4823, 0.489], ["O", 0.737, 0.6981, 0.8028], ["O", 0.2487, 0.0829, 0.2242], ["O", 0.7947, 0.7505, 0.4981], ["Al", 0.7506, 0.0257, 0.587], ["Al", 0.1549, 0.3937, 0.2896], ["Al", 0.1971, 0.741, 0.6772], ["Al", 0.6691, 0.5739, 0.8886], ["O", 0.5958, 0.095, 0.5731], ["O", 0.4295, 0.0387, 0.8356], ["O", 0.8917, 0.8418, 0.0604], ["Al", 0.6909, 0.0843, 0.0664], ["O", 0.541, 0.664, 0.5998], ["O", 0.0817, 0.4446, 0.855], ["Al", 0.2686, 0.8574, 0.9226], ["Ti", 0.2011, 0.4552, 0.7034], ["Al", 0.123, 0.5972, 0.9135], ["O", 0.3961, 0.6754, 0.3811], ["O", 0.2243, 0.2872, 0.7135], ["Al", 0.7969, 0.0112, 0.8652], ["O", 0.7152, 0.9776, 0.4292], ["Al", 0.1549, 0.0675, 0.0949], ["O", 0.8696, 0.8644, 0.3166], ["Al", 0.085, 0.5969, 0.2013], ["O", 0.6604, 0.7501, 0.2461], ["O", 0.0181, 0.4526, 0.2372], ["Al", 0.4379, 0.7567, 0.5168], ["O", 0.8474, 0.2774, 0.2861], ["O", 0.7575, 0.5719, 0.345], ["O", 0.1985, 0.5414, 0.3211], ["O", 0.172, 0.6166, 0.7608], ["O", 0.0366, 0.9988, 0.1777], ["O", 0.0224, 0.2299, 0.589], ["Al", 0.8957, 0.2168, 0.6869], ["O", 0.1858, 0.0938, 0.4847], ["O", 0.686, 0.8838, 0.6497], ["O", 0.4545, 0.6426, 0.14], ["O", 0.5796, 0.4235, 0.9759], ["O", 0.1016, 0.2695, 0.3626], ["Al", 0.7276, 0.4392, 0.6695], ["Ti", 0.482, 0.7406, 0.2629], ["Ti", 0.9801, 0.8199, 0.4692], ["O", 0.1255, 0.5277, 0.0588], ["Ti", 0.951, 0.2674, 0.4405], ["O", 0.8433, 0.0927, 0.9896], ["O", 0.953, 0.0976, 0.3785], ["O", 0.732, 0.6553, 0.0185], ["O", 0.8896, 0.8908, 0.8331], ["Ti", 0.7639, 0.6252, 0.1833], ["O", 0.6099, 0.4895, 0.7603], ["Ti", 0.211, 0.3825, 0.026], ["Al", 0.5382, 0.9803, 0.4787], ["Ti", 0.3958, 0.6605, 0.995], ["O", 0.7794, 0.5711, 0.6081], ["O", 0.1063, 0.2028, 0.0384], ["O", 0.5543, 0.8268, 0.4217], ["O", 0.9218, 0.6542, 0.1903], ["O", 0.0912, 0.8991, 0.3843], ["Ti", 0.8596, 0.5729, 0.4612], ["Al", 0.2758, 0.5759, 0.4534], ["O", 0.9804, 0.6664, 0.9087], ["Ti", 0.4589, 0.4273, 0.8727], ["O", 0.4634, 0.0439, 0.3608], ["Al", 0.7015, 0.2233, 0.2488], ["O", 0.8541, 0.3661, 0.7082], ["O", 0.7926, 0.4619, 0.9034], ["O", 0.3985, 0.8662, 0.2163], ["O", 0.2875, 0.7015, 0.5591], ["Ti", 0.9827, 0.9366, 0.6997], ["O", 0.3273, 0.5018, 0.9618], ["O", 0.6752, 0.2409, 0.094], ["O", 0.2671, 0.8566, 0.764], ["Al", 0.643, 0.2325, 0.5086], ["Al", 0.7249, 0.3764, 0.0232], ["O", 0.6098, 0.2416, 0.3644], ["O", 0.2171, 0.9793, 0.9908], ["Al", 0.9263, 0.3944, 0.849], ["O", 0.0822, 0.0537, 0.7211], ["O", 0.1772, 0.4869, 0.5588], ["O", 0.3724, 0.4827, 0.7219], ["O", 0.8966, 0.3289, 0.0407], ["Al", 0.8311, 0.017, 0.323], ["Al", 0.7146, 0.8178, 0.3819], ["Ti", 0.698, 0.7283, 0.647], ["Al", 0.1643, 0.1598, 0.6276], ["Al", 0.368, 0.9681, 0.7053], ["Al", 0.4995, 0.9721, 0.9551], ["O", 0.4323, 0.9037, 0.5813], ["O", 0.9045, 0.954, 0.5625], ["O", 0.8005, 0.1948, 0.5423], ["Ti", 0.3574, 0.202, 0.7982], ["Al", 0.8911, 0.3838, 0.1868], ["O", 0.2316, 0.7125, 0.9586], ["O", 0.5095, 0.6188, 0.8947], ["Ti", 0.8547, 0.7502, 0.9338], ["O", 0.4245, 0.8358, 0.9621], ["O", 0.9549, 0.2392, 0.8365], ["O", 0.2487, 0.3561, 0.1687], ["O", 0.0602, 0.8078, 0.6285], ["O", 0.9119, 0.4186, 0.4678], ["Al", 0.9594, 0.2002, 0.9822], ["Ti", 0.4954, 0.4937, 0.6086], ["O", 0.3101, 0.1017, 0.6688], ["O", 0.1224, 0.7497, 0.1846], ["O", 0.3276, 0.2944, 0.9303], ["Ti", 0.1193, 0.0641, 0.3534], ["O", 0.7575, 0.4617, 0.1515], ["O", 0.6583, 0.9858, 0.9377], ["Ti", 0.9932, 0.8395, 0.1867], ["Ti", 0.4076, 0.0231, 0.2223], ["O", 0.9999, 0.6675, 0.4324], ["O", 0.7379, 0.0689, 0.2139], ["O", 0.8144, 0.0806, 0.7292], ["O", 0.6192, 0.3733, 0.5733], ["O", 0.4868, 0.2881, 0.773], ["O", 0.5155, 0.0503, 0.0917]]}, "run_times": ["r²SCAN and HSE06 on the channel's crystal in our DFT code (8 atoms): 26 s on 16 vCPUs (Intel Xeon).", "melt, quench and vibrations of the glass with PET-MAD, 6 runs (116 atoms): 2,642 to 3,675 s each on 4 vCPUs (AMD EPYC).", "r²SCAN relaxation of the glass in our DFT code, 6 runs (116 atoms): 158 to 396 s each on 16 vCPUs (AMD EPYC, Intel Xeon).", "levels of the glass in our DFT code, once with HSE06 and twice with dielectric-dependent PBE0, 6 runs (116 atoms): 231 to 496 s each on 16 vCPUs (AMD EPYC, Intel Xeon).", "melt and quench of the insulator on the channel with PET-MAD, 10 runs (231 atoms): 546 to 1,390 s each on 16 vCPUs (AMD EPYC, Intel Xeon).", "r²SCAN relaxation of the stack in our DFT code, 10 runs (231 atoms): 134 to 501 s each on 16 vCPUs (AMD EPYC, Intel Xeon)."]}